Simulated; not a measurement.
{"material": "amorphous W₄₉Zn₂₉Al₂₂", "nominal_atomic_percent": {"Al": 22.0, "W": 49.0, "Zn": 29.0}, "how_its_cells_were_made": "The learned potential PET-MAD-S 1.6 cooled 6 melts of about 100 atoms (starting temperature 2700 to 3000 K) at 30 to 95 K/ps, with its pressure corrected to DFT's, to 45% of their starting temperature, and then to 300 K in a few ps. VASP, in r²SCAN at one k-point, without spin, then relaxed each glass's atoms and volume at 0 K. So fast a quench leaves more disorder than a real glass has, and the composition may really crystallise or unmix.", "cell": "Number 4 of 6. One cell's values scatter about the glass's.", "atoms_in_the_cell": {"Al": 22, "W": 49, "Zn": 29}, "structure": {"method": "A learned potential's quench, relaxed in r²SCAN by VASP.", "cubic_cell_side_angstrom": 11.528, "positions_angstrom": {"Al": [[7.17, 4.63, 9.14], [4.48, 8.42, 10.69], [4.91, 11.37, 1.69], [9.35, 0.47, 7.67], [1.9, 6.56, 1.71], [10.8, 0.63, 5.26], [4.08, 6.32, 3.37], [3.05, 2.41, 6.92], [3.35, 4.17, 1.33], [6.26, 1.25, 3.33], [5.35, 2.21, 9.31], [6.12, 5.46, 4.95], [7.37, 0.52, 5.71], [0.59, 6.49, 7.24], [9.82, 4.55, 8.21], [5.09, 8.83, 4.64], [8.83, 8.51, 11.22], [6.57, 7.3, 2.84], [1.77, 1.12, 9.21], [11.17, 6.31, 3.07], [11.15, 11.04, 9.21], [1.12, 10.43, 4.47]], "W": [[2.38, 11.38, 6.6], [9.11, 8.13, 2.8], [6.84, 0.02, 8.43], [7.19, 10.08, 3.39], [2.53, 7.44, 8.83], [8.45, 6.28, 1.16], [5.88, 11.53, 10.81], [7.65, 7.55, 5.23], [0.55, 0.31, 0.03], [11.2, 8.05, 5.01], [10.12, 1.81, 0.85], [3.81, 11.17, 4.18], [9.14, 9.33, 8.48], [10.93, 7.06, 0.47], [6.73, 9.3, 0.95], [1.36, 2.16, 1.77], [8.61, 5.55, 3.86], [1.6, 4.27, 3.31], [5.66, 2.34, 0.82], [0.93, 3.09, 10.84], [9.62, 2.82, 6.12], [5.01, 6.4, 0.88], [11.39, 9.89, 6.85], [0.25, 9.04, 2.17], [5.23, 4.11, 7.25], [9.63, 7.27, 6.96], [2.27, 11.05, 2.04], [2.41, 8.43, 3.58], [2.34, 8.68, 6.37], [7.43, 2.49, 7.62], [7.51, 3.16, 4.7], [9.54, 4.21, 10.94], [5.96, 4.46, 2.52], [3.82, 2.06, 2.9], [8.75, 11.23, 10.41], [10.68, 3.1, 3.64], [7.78, 2.14, 10.54], [11.38, 4.49, 1.23], [11.49, 8.2, 9.07], [10.43, 2.13, 9.57], [8.86, 1.19, 3.53], [1.77, 8.41, 11.29], [4.39, 8.78, 1.94], [3.8, 4.16, 4.91], [8.29, 3.37, 1.91], [4.81, 6.17, 8.87], [4.53, 6.94, 6.43], [1.93, 6.33, 4.94], [3.33, 1.71, 11.4]], "Zn": [[4.02, 0.1, 8.82], [9.37, 6.59, 9.66], [7.62, 0.54, 1.24], [0.51, 5.65, 10.04], [11.35, 0.38, 2.73], [7.98, 5.08, 6.58], [1.95, 10.01, 8.92], [6.68, 9.37, 6.85], [2.73, 5.12, 7.27], [0.74, 3.68, 8.23], [4.99, 11.12, 6.51], [4.5, 9.15, 8.12], [10.75, 5.28, 5.42], [8.9, 9.8, 5.83], [1.03, 3.64, 5.79], [2.86, 5.85, 10.88], [1.76, 1.57, 4.47], [9.48, 10.58, 1.47], [3.22, 10.63, 11.19], [4.76, 4.23, 10.74], [7.1, 7.15, 7.95], [6.77, 9.26, 9.7], [10.95, 9.61, 11.21], [0.26, 1.39, 7.28], [10.04, 10.26, 3.86], [5.12, 1.93, 5.53], [3.09, 3.59, 9.22], [6.8, 6.9, 10.57], [6.94, 4.55, 0.04]]}}, "density": {"method": "The volume that VASP's r²SCAN gave after the learned potential's quench.", "known_error": "Against 31 measured amorphous metals it was 3% high on average, and its root-mean-square error in a change was 9%.", "g_per_cm3": 12.5}, "resistivity": {"method": "Calculated by the Kubo–Greenwood formula, in r²SCAN without spin, by our plane-wave PAW DFT code, at 500 eV on a shifted 3×3×3 mesh. The formula's delta function is broadened to a half-width of 0.1 eV at 1/e of its height. The conductivity is averaged over the axes. The structure is VASP's relaxed one, with no thermal motion, so the temperature enters only by the Fermi function. Spin–orbit coupling, localisation beyond the cell, and a real sample's impurities, voids and surfaces are left out.", "known_error": "It narrowly missed our bar on 93 measured amorphous metals with under 40% of Mn, Fe and Co. It was about 10% low on average, and the root-mean-square error of the logarithm was 26% (32% among films), against 53% for one constant. By a split made afterwards, the 71 that are based on transition metals give 21% against 28%, with 83% of clearly different pairs in the right order, where our bar is 85%. All ten that measure over 300 µΩ cm came out at 0.4 to 0.7 of that. Only one of the 93 held nitrogen, and none was a boride or phosphide of an early transition metal.", "at_300_k_microohm_cm": 197.0, "at_other_broadenings_microohm_cm": {"0.05 eV": 226.0, "0.2 eV": 195.0, "0.4 eV": 186.0}, "notes_on_the_results": {"cautions": ["Among the checked alloys that were calculated at 100 to 200 µΩ cm, one constant did as well as this method (22%), so a small difference from another such alloy may not be real."]}}, "density_of_states": {"method": "Our sums over the same levels, in r²SCAN without spin, by our plane-wave PAW DFT code, each broadened by exp(−x²/s²) with s = 0.15 eV, and counting both spins.", "known_error": "It wasn't checked against measurements. A measured Sommerfeld coefficient is larger than the bare one, by the electrons' coupling to vibrations and spins.", "at_the_fermi_level_per_ev_and_atom": 0.43}, "run_times": ["r²SCAN ground state and Kubo–Greenwood sums in our DFT code (100 atoms): 180 s on 16 vCPUs (AMD EPYC)."]}